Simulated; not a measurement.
{"reaction": "[Cr(H₂O)₆]³⁺ + C₂H₄O₇P₂⁴⁻ ⇌ [Cr(C₂H₄O₇P₂)(H₂O)₄]⁻ + 2 H₂O", "what": "Binding of C₂H₄O₇P₂⁴⁻, to give Cr(III) with 1 × 1-hydroxyethane-1,1-diphosphonate, at a net charge of −1", "ligand": {"name": "1-hydroxyethane-1,1-diphosphonate", "as_a_neutral_molecule": "C₂H₈O₇P₂", "SMILES_without_its_movable_protons,_and_with_its_donors_numbered": "[O-:1]P([O-:2])(=[O:3])C(C)([O-:7])P([O-:4])([O-:5])=[O:6]"}, "about": "An equilibrium in water at 25 °C and infinite dilution, of the sort that decides what wet etches, cleans and polishes dissolve and keep in solution. A complex here has one central atom, and is given in its lowest form found, with whatever number of bound waters that has. Ions and ligands are crossed to fill series, so many of these species would really precipitate, polymerise or react further, or form too slowly to be seen, and none of that is considered.", "series": ["Binding of C₂H₄O₇P₂⁴⁻, to give M(III) with 1 × 1-hydroxyethane-1,1-diphosphonate, at a net charge of −1", "Binding of L, with a charge of −4, to give Cr(III) with 1 × L, at a net charge of −1", "Binding of C₂H₄O₇P₂⁴⁻, to give Cr(III) with n × 1-hydroxyethane-1,1-diphosphonate, at a net charge of +3 − 4n"], "method": {"solvent": "There are two models of the water, both inside a continuum. The fuller one gives each solute 12 explicit outer waters, beyond any that are bound to its centre. The other has no outer waters. The continuum has no hydrogen bonds, and hydrates small or highly charged ions too weakly, so without outer waters a reaction that neutralises charge is often too favourable by many powers of ten.", "structures": "The learned potential OrbMol-v2, with a cheap continuum and corrections from DFT, searched the number of bound waters, the donors, the protons' places, the shape and the conformation. The lowest forms were then relaxed in B3LYP-D4 by PySCF, in C-PCM water with SMD's radii, with def2-SVP on H to F, def2-TZVP on heavier atoms (less the main groups' f functions), and diffuse functions on N, chalcogens and halogens. They were ranked by their free energy in ωB97M-V, the main method, less 8 kJ/mol for each bound water, which is our estimate of its gain from outer waters. The lowest was given outer waters, as were any close second and any likely form with one or two more bound waters, which may last only among outer ones. The lowest of those was then taken, by that method and the potential's vibrations, or by DFT's own where those were in doubt. It's used in every method. The model with no outer waters uses the form from which that cluster was begun, which needn't be its own lowest. Except under its clusters, a species is described below as it is with no outer waters.", "outer_waters": "The learned potential searched about 250 arrangements of the outer waters on that form, and B3LYP-D4 relaxed the whole of the likeliest cluster in which the solute keeps its protons and ligands. Its vibrations are from one-sided differences of DFT's forces, less the potential's estimate of their anharmonic error. A solute X has the chemical potential of X(H₂O)₁₂, less that of (H₂O)₁₂ at a twelfth of the liquid's concentration. One minimum so stands for the liquid's many arrangements. Bound waters may come off as it relaxes, which leaves more than 12 outer ones, and those further ones are subtracted at water's own chemical potential. The solute's conformation isn't searched again among the waters, so it may keep an inner hydrogen bond that they would really open. A free ligand, or an ion with only water's ligands, usually has the mean of two or three independent searches. Any CCSD(T) value with outer waters is ωB97M-V's, plus what CCSD(T) changes in the reaction without them, in which each proton is for this counted as H₃O⁺ less H₂O. There is none if a species has another form among the waters.", "free_energies": "All methods share the terms for nuclear motion: a rigid rotor with B3LYP-D4's unscaled harmonic vibrations, from differences of its forces, with Grimme's free-rotor entropy for modes under about 100 cm⁻¹. Small imaginary wavenumbers, which waters' nearly free turns often give, count as real. The terms include the spin's multiplicity and the symmetry number, which for a complex and its clusters is that of its donors on the nearest ideal polyhedron, halved if it's chiral and its ligand isn't. A linear complex has the whole molecule's, if that is larger. Other forms, conformers and orbital degeneracy aren't counted. Solutes are at 1 mol/L, and water is the pure liquid.", "stand_ins": "So it searched again, with a closed-shell element standing in for the centre, for the forms and outer waters of [Cr(C₂H₅O₇P₂)(OH)(H₂O)₃]⁻. DFT relaxed both results with the real element, and the second was taken if it was clearly lower or a new form.", "energies": "Final energies are single points by PySCF, in the def2-TZVPD basis with density fitting, in SMD's continuum of water at 25 °C, with SMD18's radii for Br and I and at least 2 Å for each metal. Elements past Kr have def2's scalar-relativistic core potentials, and there is no other relativity, no spin–orbit coupling and no counterpoise correction. The second continuum is C-PCM, with 1.2 times the van der Waals radii (1.32 Å for H, and at least 2.4 Å for metals) and no surface tensions. The values in a vacuum are on the same structures. There most ions with two or more negative charges don't bind their last electrons, which only the basis holds in. Open shells are unrestricted. Several fillings of the centre's open shell were tried where its levels lie close. ", "water": "With outer waters, a water molecule's chemical potential is the step from (H₂O)₁₂ to (H₂O)₁₃, by the means of about 16 searches of each. Without them, it's that of one molecule in the continuum, at 55.34 mol/L.", "properties": "Charges, spins and Wiberg's bond orders are of ωB97M-V's orbitals in SMD, in intrinsic atomic orbitals that are built on the free atoms' Hartree–Fock orbitals. The frontier levels are that calculation's too, where the lowest empty one is often a diffuse state, and the dipole is about the centre of mass.", "tests": "Of 464 species that were searched again with twice the starts, 13 came out over 14 kJ/mol lower with outer waters, which is 2.5 powers of ten in a constant, and 13 as much higher. The largest fall was 25 kJ/mol. Of 925 searches of outer waters on ions that had several, 1 ended over 25 kJ/mol above their middle one, or the lower of two. Such a stray is left out, but wouldn't be noticed in a complex with a ligand, which nearly always has only one. In 189 reactions with no outer waters, ωB97M-V/def2-QZVPPD was 2.9 kJ/mol from the main method on average (4.2% of their free energies' mean size). In 189 reactions with no outer waters, ωB97M-V by Psi4 was 0.9 kJ/mol from the main method on average (1.3% of their free energies' mean size).", "runs": "The runs below include those on rival forms, whose warnings needn't apply to the forms that are used."}, "results": [{"model": "with 12 outer waters", "equation": "[Cr(H₂O)₆]³⁺ + C₂H₄O₇P₂⁴⁻ ⇌ [Cr(C₂H₄O₇P₂)(H₂O)₄]⁻ + 2 H₂O", "known_error": "Against 553 binding constants that were measured, or follow from measured constants, ωB97M-V's values with 12 outer waters were 2.5 powers of ten off on average (50% of their mean size), with a mean error of +1.8. The other methods' average misses were: PBE0-D3(BJ) 3.3, r²SCAN-D4 2.9, CCSD(T) 2.5 (on 131). Between like-charged cases that differ only in the ion or the ligand, the 2741 changes were off by 67% of their measured mean size, and 92% of the 1754 of a power of ten or more had the right sign. Within one oxidation state, the 2708 changes were off by 67% of their measured mean size, and 92% of the 1736 of a power of ten or more had the right sign. The check of ωB97M-V, whose marks were 2 powers of ten, 50% and 85%, was missed. For the 172 with a ligand that we class, like this one, as binding by two donors, the mean error was +2.3, with a standard deviation of 1.8. For the 6 with this case's charges, the mean error was +11.4, with a standard deviation of 2.8. For the 16 with this ion, the mean error was +0.8, with a standard deviation of 3.0. For the 5 with this ligand, the mean error was +2.5, with a standard deviation of 1.8.", "scatter": "Independent searches of one solute's outer waters scatter by about 6 kJ/mol, which here is a standard deviation of about 1.3 in the value.", "log₁₀ K of binding": {"ωB97M-V": 22.8, "PBE0-D3(BJ)": 25.1, "r²SCAN-D4": 23.5}, "agreement": "The 3 methods agree in sign, and span 2.3, or 10% of ωB97M-V's value. They share the structures and the model of the water, whose errors aren't in that spread."}, {"model": "with no outer waters", "equation": "[Cr(H₂O)₆]³⁺ + C₂H₄O₇P₂⁴⁻ ⇌ [Cr(C₂H₅O₇P₂)(OH)(H₂O)₃]⁻ + 2 H₂O", "known_error": "Against 553 binding constants that were measured, or follow from measured constants, ωB97M-V's values with no outer waters were 9.3 powers of ten off on average (185% of their mean size), with a mean error of +9.3. The other methods' average misses were: PBE0-D3(BJ) 10.0, r²SCAN-D4 10.1, LC-ωPBE-D3(BJ) 10.4, CCSD(T) 9.1 (on 188). Between like-charged cases that differ only in the ion or the ligand, the 2741 changes were off by 121% of their measured mean size, and 93% of the 1754 of a power of ten or more had the right sign. Within one oxidation state, the 2708 changes were off by 120% of their measured mean size, and 93% of the 1736 of a power of ten or more had the right sign. The check of ωB97M-V, whose marks were 2 powers of ten, 50% and 85%, was missed. For the 172 with a ligand that we class, like this one, as binding by two donors, the mean error was +9.8, with a standard deviation of 4.6. For the 6 with this case's charges, the mean error was +37.6, with a standard deviation of 11.6. For the 16 with this ion, the mean error was +14.1, with a standard deviation of 9.2. For the 5 with this ligand, the mean error was +17.5, with a standard deviation of 4.3.", "log₁₀ K of binding": {"ωB97M-V": 51.8, "PBE0-D3(BJ)": 55.0, "r²SCAN-D4": 54.9, "LC-ωPBE-D3(BJ)": 53.7}, "agreement": "The 4 methods agree in sign, and span 3.2, or 6% of ωB97M-V's value. They share the structures and the model of the water, whose errors aren't in that spread.", "in_another_continuum": {"ωB97M-V in C-PCM": 81.2}}], "free_energy's_parts_kJ_per_mol": {"ωB97M-V energy in a vacuum": -4820.5, "ωB97M-V SMD solvation": 4537.4, "B3LYP-D4 nuclear motion, with spin and symmetry": -12.7, "total with no outer waters": -295.8, "ωB97M-V change to the model with outer waters": 166.0, "total with 12 outer waters": -129.9}, "species": [{"species": "[Cr(H₂O)₆]³⁺", "spin": "quartet", "spins_tried": ["quartet"], "ωB97M-V_⟨S²⟩": 3.763, "coordination_number": 6, "shape": "octahedral", "bonds_to_the_centre": [{"donor": "H₂O", "B3LYP-D4_lengths_Å": [1.988, 1.991, 1.991, 1.993, 1.995, 1.996], "ωB97M-V_bond_orders": [0.37, 0.37, 0.37, 0.37, 0.36, 0.36]}], "ωB97M-V_charges_e": {"Cr": 1.64, "H₂O, on average": 0.23}, "ωB97M-V_spin_on_the_centre": 2.94, "most_positive_proton": {"on": "O", "ωB97M-V_charge_e": 0.457, "B3LYP-D4_bond_length_Å": 0.974}, "ωB97M-V_levels_eV": {"highest filled": -12.449, "lowest empty": -0.584}, "ωB97M-V_dipole_D": 4.31, "ωB97M-V_SMD_solvation_energy_kJ_per_mol": -1988.0, "B3LYP-D4_zero_point_energy_kJ_per_mol": 400.4, "symmetry_number": 24, "searched": {"relaxations by the learned potential": 264, "constitutions ranked by DFT": 5, "forms that DFT began to relax": 3}, "its_clusters_with_outer_waters": [{"hydrogen_bonds_given_to_the_outer_waters": 12, "hydrogen_bonds_taken_from_them": 3, "ωB97M-V_charge_on_them_e": 1.01, "B3LYP-D4_bonds_to_the_centre_Å": {"H₂O": [1.98, 1.987, 1.99, 2.017, 2.017, 2.024]}, "ωB97M-V_chemical_potential_less_that_with_no_outer_waters_kJ_per_mol": -96.3}, {"hydrogen_bonds_given_to_the_outer_waters": 12, "hydrogen_bonds_taken_from_them": 2, "ωB97M-V_charge_on_them_e": 1.02, "B3LYP-D4_bonds_to_the_centre_Å": {"H₂O": [1.986, 1.995, 1.997, 2.0, 2.007, 2.009]}, "ωB97M-V_chemical_potential_less_that_with_no_outer_waters_kJ_per_mol": -104.4}, {"hydrogen_bonds_given_to_the_outer_waters": 12, "hydrogen_bonds_taken_from_them": 2, "ωB97M-V_charge_on_them_e": 1.03, "B3LYP-D4_bonds_to_the_centre_Å": {"H₂O": [1.986, 1.988, 1.999, 2.001, 2.006, 2.012]}, "ωB97M-V_chemical_potential_less_that_with_no_outer_waters_kJ_per_mol": -103.5}]}, {"species": "C₂H₄O₇P₂⁴⁻", "spin": "singlet", "the_ligands'_movable_protons_are_on": {"alcohol O": 1}, "most_positive_proton": {"on": "O", "ωB97M-V_charge_e": 0.375, "B3LYP-D4_bond_length_Å": 0.977}, "ωB97M-V_most_negative_donor's_charge_e": -1.23, "ωB97M-V_levels_eV": {"highest filled": -8.536, "lowest empty": 1.24}, "ωB97M-V_dipole_D": 9.44, "ωB97M-V_SMD_solvation_energy_kJ_per_mol": -3119.6, "B3LYP-D4_zero_point_energy_kJ_per_mol": 216.3, "symmetry_number": 1, "searched": {"relaxations by the learned potential": 264, "constitutions ranked by DFT": 2, "forms that DFT began to relax": 5}, "its_clusters_with_outer_waters": [{"hydrogen_bonds_given_to_the_outer_waters": 0, "hydrogen_bonds_taken_from_them": 15, "ωB97M-V_charge_on_them_e": -1.2, "ωB97M-V_chemical_potential_less_that_with_no_outer_waters_kJ_per_mol": -110.8}, {"hydrogen_bonds_given_to_the_outer_waters": 0, "hydrogen_bonds_taken_from_them": 14, "ωB97M-V_charge_on_them_e": -1.15, "ωB97M-V_chemical_potential_less_that_with_no_outer_waters_kJ_per_mol": -105.7}, {"hydrogen_bonds_given_to_the_outer_waters": 0, "hydrogen_bonds_taken_from_them": 15, "ωB97M-V_charge_on_them_e": -1.21, "ωB97M-V_chemical_potential_less_that_with_no_outer_waters_kJ_per_mol": -111.9}]}, {"species": "[Cr(C₂H₅O₇P₂)(OH)(H₂O)₃]⁻", "spin": "quartet", "spins_tried": ["quartet"], "ωB97M-V_⟨S²⟩": 3.767, "coordination_number": 6, "shape": "octahedral", "opposite_each_other": ["H₂O and OH", "H₂O and phosphoryl O of C₂H₅O₇P₂", "H₂O and phosphoryl O of C₂H₅O₇P₂"], "bonds_to_the_centre": [{"donor": "phosphoryl O of C₂H₅O₇P₂", "B3LYP-D4_lengths_Å": [1.928, 1.953], "ωB97M-V_bond_orders": [0.5, 0.46]}, {"donor": "OH", "B3LYP-D4_lengths_Å": [1.929], "ωB97M-V_bond_orders": [0.52]}, {"donor": "H₂O", "B3LYP-D4_lengths_Å": [2.064, 2.066, 2.076], "ωB97M-V_bond_orders": [0.29, 0.28, 0.27]}], "ωB97M-V_charges_e": {"Cr": 1.51, "C₂H₅O₇P₂": -2.38, "OH": -0.51, "H₂O, on average": 0.13}, "ωB97M-V_spin_on_the_centre": 2.91, "the_ligands'_movable_protons_are_on": {"alcohol O": 1, "phosphoryl O": 1}, "most_positive_proton": {"on": "O", "ωB97M-V_charge_e": 0.441, "B3LYP-D4_bond_length_Å": 0.973}, "ωB97M-V_levels_eV": {"highest filled": -9.651, "lowest empty": 0.563}, "ωB97M-V_dipole_D": 27.41, "ωB97M-V_SMD_solvation_energy_kJ_per_mol": -508.6, "B3LYP-D4_zero_point_energy_kJ_per_mol": 487.6, "symmetry_number": 1, "searched": {"relaxations by the learned potential": 1232, "constitutions ranked by DFT": 128, "forms that DFT began to relax": 27}, "other_forms": [{"form": "[Cr(C₂H₄O₇P₂)(H₂O)₄]⁻", "spin": "quartet", "shape": "octahedral", "donors": {"phosphoryl O of C₂H₄O₇P₂": 2, "H₂O": 4}, "the_ligands'_movable_protons_are_on": {"alcohol O": 1}, "free_energy_above_it_with_no_outer_waters_kJ_per_mol": {"ωB97M-V": 4.9, "PBE0-D3(BJ)": 6.1, "r²SCAN-D4": 4.3, "LC-ωPBE-D3(BJ)": 6.3}}, {"form": "[Cr(C₂H₄O₇P₂)(H₂O)₃]⁻", "spin": "quartet", "shape": "octahedral", "donors": {"phosphoryl O of C₂H₄O₇P₂": 2, "alcohol O of C₂H₄O₇P₂": 1, "H₂O": 3}, "the_ligands'_movable_protons_are_on": {"phosphoryl O": 1}, "free_energy_above_it_with_no_outer_waters_kJ_per_mol": {"ωB97M-V": 3.8, "PBE0-D3(BJ)": 10.0, "r²SCAN-D4": 7.7, "LC-ωPBE-D3(BJ)": 8.1}}], "B3LYP-D4_harmonic_wavenumbers_cm⁻¹": "32 94 100 117 150 150 157 162 180 189 196 205 224 233 237 262 268 273 278 298 301 313 344 350 360 365 377 392 405 417 461 468 469 479 489 512 528 531 565 577 642 655 671 717 773 786 886 913 935 964 979 1009 1068 1075 1097 1140 1142 1176 1323 1378 1381 1437 1442 1576 1582 1590 2404 2694 3037 3121 3138 3635 3729 3736 3784 3788 3803 3812", "B3LYP-D4_atoms_Å": "Cr 0.000 0.000 0.000; O 1.343 -0.485 1.296; P 2.815 0.058 1.308; O 3.576 -0.489 2.490; O 2.785 1.576 1.155; C 3.670 -0.676 -0.186; C 4.743 0.288 -0.708; O 4.287 -1.911 0.222; P 2.468 -1.071 -1.539; O 1.324 -0.029 -1.435; O 3.151 -1.103 -2.866; O 1.831 -2.480 -1.186; H 4.294 1.188 -1.151; H 5.405 0.600 0.115; H 5.349 -0.215 -1.475; O -0.463 -1.841 -0.341; O -1.385 0.174 1.524; O 0.441 2.002 0.242; O -1.480 0.594 -1.329; H 4.413 -1.844 1.188; H -0.718 -2.311 0.468; H 0.868 -2.362 -0.811; H -1.034 -0.077 2.396; H -2.209 -0.330 1.411; H -0.119 2.460 0.888; H 1.392 2.000 0.625; H -1.911 1.446 -1.150; H -2.195 -0.050 -1.468", "its_clusters_with_outer_waters": [{"its_form_in_this_cluster": {"form": "[Cr(C₂H₄O₇P₂)(H₂O)₄]⁻", "spin": "quartet", "shape": "octahedral", "donors": {"phosphoryl O of C₂H₄O₇P₂": 2, "H₂O": 4}, "the_ligands'_movable_protons_are_on": {"alcohol O": 1}}, "hydrogen_bonds_given_to_the_outer_waters": 5, "hydrogen_bonds_taken_from_them": 10, "ωB97M-V_charge_on_them_e": -0.12, "B3LYP-D4_bonds_to_the_centre_Å": {"phosphoryl O of C₂H₄O₇P₂": [1.937, 1.938], "H₂O": [2.022, 2.023, 2.035, 2.056]}, "ωB97M-V_chemical_potential_less_that_with_no_outer_waters_kJ_per_mol": -63.0}], "the_first_cluster's_B3LYP-D4_atoms_Å": "Cr 0.000 0.000 0.000; O 1.470 -0.630 1.095; P 2.989 -0.281 0.955; O 3.776 -1.141 1.929; O 3.150 1.228 1.063; C 3.583 -0.843 -0.733; C 4.381 0.266 -1.425; O 4.432 -1.993 -0.562; P 2.154 -1.358 -1.787; O 1.094 -0.214 -1.584; O 2.592 -1.399 -3.237; O 1.602 -2.680 -1.262; H 3.741 1.122 -1.677; H 5.191 0.619 -0.770; H 4.823 -0.124 -2.352; O -0.629 -1.926 -0.187; O -1.238 0.170 1.633; O 0.667 1.894 0.239; O -1.580 0.685 -1.062; H 4.551 -2.114 0.399; H -0.666 -2.376 0.711; H 0.148 -2.377 -0.654; H -0.794 -0.138 2.483; H -2.078 -0.311 1.555; H 0.179 2.382 0.967; H 1.620 1.838 0.535; H -1.409 1.357 -1.790; H -2.139 -0.039 -1.448; O 0.316 -0.546 3.612; H 0.964 -0.632 2.879; H 0.490 0.345 3.998; O 3.371 2.061 3.665; H 3.308 1.830 2.704; H 3.589 1.197 4.086; O 0.783 2.082 4.340; H 1.758 2.153 4.131; H 0.672 2.441 5.234; O 3.759 -0.565 4.557; H 2.891 -0.832 4.896; H 3.748 -0.834 3.600; O -1.132 2.438 -2.987; H -0.138 2.424 -3.056; H -1.357 3.337 -2.701; O -0.733 2.963 2.231; H -0.190 2.737 3.026; H -1.350 2.213 2.162; O 2.875 0.710 -4.884; H 2.773 -0.088 -4.298; H 2.365 0.503 -5.681; O -0.395 -3.183 2.144; H -0.353 -2.506 2.839; H 0.553 -3.395 1.942; O 2.182 -3.663 1.289; H 2.029 -3.347 0.366; H 2.741 -2.965 1.679; O 4.753 -2.838 -4.055; H 3.963 -2.326 -3.750; H 4.598 -2.988 -4.999; O 1.535 2.156 -2.931; H 1.981 1.788 -3.728; H 1.437 1.362 -2.356; O -2.803 -1.578 -1.869; H -3.670 -1.754 -1.474; H -2.150 -1.976 -1.253"}], "run_times": ["a search by a learned potential (OrbMol-v2, with a cheap continuum), with single points by B3LYP-D4 in C-PCM water in PySCF, 2 runs (3 to 19 atoms): 18 to 192 s each on 8 vCPUs (AMD EPYC).", "relaxation of the likeliest forms by B3LYP-D4 in C-PCM water, in PySCF, 2 runs (15 to 19 atoms): 344 to 407 s each on 8 vCPUs (AMD EPYC).", "a search by a learned potential (OrbMol-v2, with a cheap continuum), with single points and forces by B3LYP-D4 in C-PCM water in PySCF (19 atoms): 285 s on 8 vCPUs (AMD EPYC).", "relaxation of the likeliest forms by B3LYP-D4 in C-PCM water, in PySCF (3 atoms): 17 s on 4 vCPUs (AMD EPYC).", "vibrations by B3LYP-D4 in C-PCM water, in PySCF (3 atoms): 5 s on 4 vCPUs (AMD EPYC).", "def2-TZVPD single points in PySCF, in four functionals in SMD water, and in ωB97M-V also in C-PCM and a vacuum, 6 runs (3 to 19 atoms): 11 to 579 s each on 4 vCPUs (AMD EPYC).", "vibrations by B3LYP-D4 in C-PCM water, in PySCF, 2 runs (15 to 19 atoms): 218 to 349 s each on 16 vCPUs (AMD EPYC).", "a search of outer waters by a learned potential (OrbMol-v2, with a cheap continuum), 8 runs (51 to 64 atoms): 605 to 2,203 s each on 32 vCPUs (AMD EPYC, Intel Xeon).", "relaxation with outer waters by B3LYP-D4 in C-PCM water, in PySCF, 6 runs (51 to 55 atoms): 835 to 1,481 s each on 16 vCPUs (AMD EPYC, Intel Xeon).", "def2-TZVPD single points in PySCF, in three functionals in SMD water, 3 runs (55 atoms): 1,394 to 2,023 s each on 16 vCPUs (AMD EPYC, Intel Xeon).", "vibrations with outer waters by B3LYP-D4 in C-PCM water, in PySCF, 29 runs (51 to 64 atoms): 1,763 to 3,770 s each on 32 vCPUs (AMD EPYC, Intel Xeon).", "a search by a learned potential (OrbMol-v2, with a cheap continuum), with single points by B3LYP-D4 in C-PCM water in PySCF (15 atoms): 89 s on 16 vCPUs (Intel Xeon).", "def2-TZVPD single points in PySCF, in three functionals in SMD water, 3 runs (51 atoms): 578 to 748 s each on 32 vCPUs (AMD EPYC, Intel Xeon).", "a search by a learned potential (OrbMol-v2, with a cheap continuum), with single points and forces by B3LYP-D4 in C-PCM water in PySCF, 2 runs (31 atoms): 1,536 to 1,646 s each on 16 vCPUs (AMD EPYC, Intel Xeon).", "relaxation of the likeliest forms by B3LYP-D4 in C-PCM water, in PySCF, 3 runs (28 to 31 atoms): 1,984 to 2,697 s each on 16 vCPUs (AMD EPYC, Intel Xeon).", "a search by a learned potential (OrbMol-v2, with a cheap continuum and a closed-shell stand-in for the centre), with single points and forces by B3LYP-D4 in C-PCM water in PySCF, 2 runs (28 to 31 atoms): 1,621 to 3,081 s each on 16 vCPUs (AMD EPYC).", "def2-TZVPD single points in PySCF, in four functionals in SMD water, and in ωB97M-V also in C-PCM and a vacuum, 9 runs (25 to 31 atoms): 976 to 2,107 s each on 8 vCPUs (AMD EPYC, Intel Xeon).", "vibrations by B3LYP-D4 in C-PCM water, in PySCF, 3 runs (25 to 28 atoms): 889 to 1,319 s each on 32 vCPUs (AMD EPYC).", "relaxation with outer waters by B3LYP-D4 in C-PCM water, in PySCF, 4 runs (64 atoms): 2,181 to 3,053 s each on 32 vCPUs (AMD EPYC).", "a search of outer waters by a learned potential (OrbMol-v2, with a cheap continuum), with a closed-shell stand-in for the centre, 2 runs (64 atoms): 2,208 to 2,578 s each on 32 vCPUs (AMD EPYC).", "def2-TZVPD single points in PySCF, in three functionals in SMD water, 2 runs (64 atoms): 1,495 to 1,829 s each on 60 vCPUs (Intel Xeon)."]}